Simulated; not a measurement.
{"material": "amorphous ScTaO₄ on monolayer MoS₂", "family": "amorphous insulators on monolayer channels", "design": {"channel": "MoS2", "host": "Ta", "guest": "Sc", "share": 0.5, "nitrogen": 0}, "what": "band alignment of amorphous ScTaO₄ and monolayer MoS₂, as the mean of 15 stacks", "method": "A stack is periodic, with one perfect trigonal prismatic sheet of 12 formula units between the two faces of a film of the insulator. The film was melted and quenched alone by the learned potential PET-MAD, with every mass set to 25 u, and four hydrogens on each face, which extra anions balance (two H₂O in an oxide). Restraints kept it within 21 Å, the anions apart, and each hydrogen on an anion near its face. That potential, with D3's dispersion, laid the sheet on the film and set the stack's height. Then r²SCAN+rVV10 relaxed its atoms for up to about eight steps at Γ, and r²SCAN at one other k-point lined up the sheet and the film's middle by the potentials at their atoms. The insulator's edges are medians over 6 cells of the glass alone, which PET-MAD quenched and r²SCAN relaxed. They are from PBE0 with 1/ε∞ of exact exchange, in one snapshot of PET-MAD's zero-point and 300 K vibrations. The sheet is cut from the 2H crystal, as r²SCAN+rVV10 relaxes that. Its edges are the free sheet's in HSE06, each moved as spin–orbit coupling moves r²SCAN's. The code is our DFT code, but for the crystal, the spin–orbit shifts and the glass's ε∞, which are VASP's. The optical permittivity is from r²SCAN in VASP.", "check_against_measurements": {"summary": "This method failed its check, against 20 barriers for holes by photoemission on MoS₂ and WS₂ of one or more layers. A change of insulator was 1.31 eV off (root mean square), where 0.5 was allowed and predicting no change gives 1.28. The values were 1.0 eV off, and the worst, one each of TiO₂ and ZnO, 2.5 eV. Three changes of channel on silica were 0.95 eV off, against 0.57. Six conduction edges by internal photoemission were from 0.4 eV too low to 1.4 eV too high. These figures are from before hydrogen was tethered to the anions in the melt. The channel's gap, which the barrier for electrons subtracts, is unchecked, as are the density, the permittivity and the bonds.", "properties": {}}, "caveats": ["The barriers rest on the dipoles of the film's faces, which the potential and the assumed amount of hydrogen set, and the standard errors leave that out. The potential feels no long-range field, and nothing keeps a film unpolarised. So a stack's barriers are for the film's middle, between faces whose own can differ by 2 eV. An insulator that is grown on a sheet may meet it quite differently, and its screening of the sheet's gap isn't included.", "A stack has a gap if r²SCAN gives it over 0.3 eV at its one k-point. The others are averaged in, and the mean is unsound if they are the majority.", "By our own rule, a cell is partly crystallised if its cations' strongest Bragg peak is over half a perfect crystal's. Glassy ones have 0.15 to 0.4 of it, and some lie between.", "The hybrid's gaps of these glasses can miss those of real films by about 2 eV either way. Silica's is 9.9 eV against a measured 8.9 (Afanas'ev and Stesmans, 2000).", "The quick quench leaves defects in some films, such as molecules of water, or silicon with under four anions."], "percent_of_stacks_with_a_gap": 100.0, "channel_gap_ev": 2.088, "values": {"electron_barrier_ev": 1.672, "hole_barrier_ev": 1.987, "insulator_gap_ev": 5.748, "density_g_cm3": 5.611, "optical_permittivity": 3.879}, "standard_errors_of_sampling": {"electron_barrier_ev": 0.106, "hole_barrier_ev": 0.096, "insulator_gap_ev": 0.099, "density_g_cm3": 0.058, "optical_permittivity": 0.041}, "standard_deviation_between_stacks_ev": 0.302, "with_the_glass_edges_from": {"r2scan": {"electron_barrier_ev": 0.894, "hole_barrier_ev": 1.06}, "hse06": {"electron_barrier_ev": 1.313, "hole_barrier_ev": 1.728}, "dielectric_dependent_pbe0_at_rest": {"electron_barrier_ev": 1.742, "hole_barrier_ev": 2.184}}, "partly_crystallised_but_counted_with_the_rest": {"stacks": "0 of 15", "cells_of_the_glass": "0 of 6"}, "estimate_for_four_sheets": {"how": "No such stack was calculated. Four free sheets' edges are placed by the potentials at their outermost sheet's atoms, in the monolayer's line-up. They are from a 6×6 k-mesh, which can widen the gap by about 0.1 eV.", "electron_barrier_ev": 1.68, "hole_barrier_ev": 2.527, "channel_gap_ev": 1.541}, "definitions": "The barrier for holes is the channel's valence edge less the insulator's, and that for electrons is the insulator's conduction edge less the channel's. By our own rule, the glass's valence edge passes over one filled level for every 20 anions, which in oxides usually puts it 0.2 to 0.7 eV under the highest, and with nitrogen can put it further. Its conduction edge passes over up to as many empty levels that are spread over fewer than ten atoms.", "run_times": ["r²SCAN and HSE06 on the channel in our DFT code, 2 runs (3 to 12 atoms): 8 to 30 s each on 16 vCPUs (AMD EPYC, Intel Xeon).", "melt, quench and vibrations of the glass with PET-MAD, 6 runs (102 atoms): 1,487 to 1,581 s each on 4 vCPUs (AMD EPYC).", "r²SCAN relaxation of the glass in our DFT code, 6 runs (102 atoms): 207 to 460 s each on 16 vCPUs (AMD EPYC).", "levels of the glass in our DFT code, once with HSE06 and twice with dielectric-dependent PBE0, 6 runs (102 atoms): 228 to 411 s each on 16 vCPUs (AMD EPYC).", "melt and quench of the film with PET-MAD, 16 runs (126 atoms): 1,460 to 3,200 s each on 4 vCPUs (AMD EPYC).", "relaxation of the sheet on the film with PET-MAD and D3, 16 runs (162 atoms): 313 to 910 s each on 4 vCPUs (AMD EPYC).", "r²SCAN+rVV10 relaxation of the stack in our DFT code, 15 runs (162 atoms): 59 to 222 s each on 16 vCPUs (AMD EPYC, Intel Xeon).", "r²SCAN+rVV10 relaxation of the stack in our DFT code, with no result as it stopped with an error, 2 runs: 212 to 232 s each on 16 vCPUs (Intel Xeon)."]}